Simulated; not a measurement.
{"formula": "PtGe2Te2Se2", "space_group": "C2/m", "property": "band gap under pressure", "method": {"name": "r²SCAN+rVV10, from cells of slightly less and more volume with the shape and atoms relaxed, at 0 K", "program": "dft", "known_error": "In our tests of r²SCAN on nine mostly stiff crystals without moments, the gap's dE/d ln V was on average 1.0 eV from the measured one and its dE/dP 7 meV per GPa, though a soft crystal's error per GPa can be many times that."}, "notes": ["Its molecules, chains or layers are only weakly bound to one another, so the modulus, and any slope per GPa, is rough.", "The slopes leave out spin–orbit coupling, which can change them.", "The remaining notes are on the crystal's structure and ground state.", "Without spin–orbit coupling, a narrow gap in r²SCAN+rVV10 of a compound of Sb, Te, Hg or Tl can be too wide as well as too narrow."], "structure": {"cell": {"a": 11.452, "b": 3.821, "c": 9.067, "beta": 116.64}, "sites": [["Pt", "2a", 0, 0, 0], ["Ge", "4i", 0.2392, 0, 0.1893], ["Te", "4i", 0.4727, 0, 0.187], ["Se", "4i", 0.1878, 0, 0.6204]], "relaxed_in": "r²SCAN+rVV10", "starting_structure": "a calculated one from the Alexandria database"}, "values": {"gap_slope_with_pressure_meV_per_GPa": -61.3, "gap_slope_with_log_volume_eV": 1.64, "least_direct_gap_slope_with_log_volume_eV": 2.91, "hydrostatic_bulk_modulus_GPa": 26.8}, "ground_state": {"method": "r²SCAN+rVV10", "program": "dft", "energy_above_hull_meV_per_atom": 61, "band_gap_eV": 0.13, "band_gap_with_spin_orbit_eV": 0.1, "magnetic_order": "none"}, "notes_on_the_results": {"notes": ["With 1% less and more volume (steps of 0.01 in ln V), and the shape and atoms relaxed, the pressure changes by +0.28 and −0.26 GPa, which is a bulk modulus of 26.8 GPa. Each 1% of volume changes a by 0.08%, b by 0.03% and c by 0.73%, and the angles too.", "The r²SCAN+rVV10 gap changes by −16 meV when squeezed and by +17 meV when stretched, so dE/d ln V is 1.64 eV and dE/dP is −61.3 meV per GPa.", "The least direct gap changes by −29 meV when squeezed and by +29 meV when stretched, so its dE/d ln V is 2.91 eV and its dE/dP is −108.7 meV per GPa."]}, "run_times": {"this_property": ["r²SCAN+rVV10 relaxation in a fixed cell, 7 runs (7 atoms, 240 k-points): from 9 s (1 step) to 24 s (6 steps) on 16 vCPUs (AMD EPYC), summing to 1.8 min.", "r²SCAN+rVV10 single point with band energies, 3 runs (7 atoms, 135 k-points): from 10 s (bands at 233 k-points) to 18 s (bands at 219 k-points) on 16 vCPUs, summing to 40 s.", "Together these used 40 vCPU-minutes."]}}